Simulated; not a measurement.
{"formula": "Cs3VCl6·4H2O", "space_group": "Immm", "property": "effective masses", "method": {"name": "r²SCAN+U without spin–orbit coupling or phonons, as the bare bands' conductivity masses, averaged over each edge's carriers at 300 K", "program": "The DFT code and BoltzTraP2 26.3.1"}, "notes": ["A carrier's mass is the harmonic mean over directions.", "The distance to the next band is the least at one k-point, among the states within 0.1 eV of the edge.", "A density-of-states mass is that of one band with both spins which would hold as many carriers.", "The moments are held in their order, which a real crystal may have lost at 300 K. Another order, even of nearly the same energy, can halve or double a heavy mass.", "Values are capped at 50 mₑ. A heavier mass is only rough, and the interpolation's noise can make it far too light.", "These masses can depend strongly on the U, and with the same U two codes differed by a quarter in one of our tests. Real carriers in such a crystal may hop as small polarons, which are left out.", "Coordinates of k are in the reciprocal axes of the conventional cell.", "The remaining notes are on the crystal's structure and ground state.", "In our tests on five chlorides and bromides, the gap in r²SCAN with a U was up to 1.5 eV too narrow.", "r²SCAN+U can choose the wrong magnetic order, or give one to a crystal that really has none."], "caution": "Some of these results are doubtful; see the notes after them.", "structure": {"cell": {"a": 6.054, "b": 8.387, "c": 17.791}, "sites": [["Cs", "2a", 0, 0, 0], ["Cs", "4j", 0.5, 0, 0.1862], ["V", "2c", 0.5, 0.5, 0], ["O", "8m", 0.2305, 0, 0.4201], ["H", "16o", 0.1992, 0.4047, 0.1023], ["Cl", "4h", 0, 0.2842, 0.5], ["Cl", "8l", 0, 0.2434, 0.1572]], "relaxed_in": "r²SCAN+U (U = 1 eV on V)", "starting_structure": "a calculated one from the Materials Project"}, "values": {"electron_mass_mₑ": 20, "electron_masses_by_direction_mₑ": {"along a": 6.9, "along c": "over 50", "along b": "over 50"}, "electron_density_of_states_mass_mₑ": 8.5, "effective_density_of_conduction_states_at_300_K_per_cm3": 6.2e+20, "conduction_bottom_at": "zone-boundary point k = (0, 0, 1)", "distance_to_the_next_conduction_band_of_its_spin_eV": 1.66, "distance_to_the_conduction_bottom_of_the_other_spin_eV": 1.26, "hole_mass_mₑ": 18, "hole_masses_by_direction_mₑ": {"along b": 8.4, "along a": 25, "along c": "over 50"}, "hole_density_of_states_mass_mₑ": 12, "effective_density_of_valence_states_at_300_K_per_cm3": 1e+21, "valence_top_at": "zone-boundary point k = (0.5, 0, 0.5)", "distance_to_the_next_valence_band_of_its_spin_eV": 0.0, "distance_to_the_valence_top_of_the_other_spin_eV": 0.82}, "ground_state": {"method": "r²SCAN+U", "program": "dft", "energy_above_hull_meV_per_atom": 0, "magnetic_order": "ferromagnetic", "kind_of_order_is_decided_in_this_method": false}, "notes_on_the_results": {"notes": ["Electrons, whose edge lies at the zone-boundary point k = (0, 0, 1): 6.90 mₑ along a, 820 along c and 3500 along b, with a harmonic mean of 20.5. Their density-of-states mass, that of one band with both spins which would hold as many carriers as all their valleys do, is 8.52 mₑ. At the edge's own wavevector, the next band of its spin lies 1.83 eV higher. Among the states within 0.1 eV of the edge, that vertical distance falls to about 1.66 eV. The other spin's edge lies about 1.26 eV higher.", "Holes, whose edge lies at the zone-boundary point k = (0.5, 0, 0.5): 8.42 mₑ along b, 25.0 along a and 160 along c, with a harmonic mean of 18.2. Their density-of-states mass, that of one band with both spins which would hold as many carriers as all their valleys do, is 11.8 mₑ. At the edge's own wavevector, the next band of its spin lies 0.02 eV lower. Among the states within 0.1 eV of the edge, that vertical distance falls to zero. The other spin's edge lies about 0.82 eV lower.", "The gap of these bands, 2.04 eV, is well under HSE06's, 3.56, but HSE06 can overstate the gaps of such compounds, so either may be the nearer.", "The remaining notes are on the crystal's structure and ground state.", "The magnetic order is undecided, since the lowest states are too close to rank with confidence."], "on_the_method": {"known_error": "We have no test on magnets or on bands as narrow as its electrons' and holes', whose masses depend strongly on the functional and the U, and whose real carriers often hop as small polarons."}}, "run_times": {"this_property": ["r²SCAN+U single point with band energies, 4 runs (22 atoms, 128 k-points, spin-polarised): from 14 s (bands at 30 k-points) to 2.5 min (bands at 320 k-points) on 16 vCPUs, summing to 4.9 min.", "BoltzTraP2, band interpolation and Boltzmann transport (22 atoms, 3 bands, 134 irreducible k-points): 4 s on 4 vCPUs (Intel Xeon).", "Together these used 79 vCPU-minutes."]}}